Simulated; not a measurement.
{"material": "amorphous Ge₁₀Se₉₀", "family": "selector and phase-change alloys", "design": {"base": "Se", "second": "Ge", "second_percent": 10, "third": null, "third_percent": 0, "fourth": null, "fourth_percent": 0}, "nominal_atomic_percent": {"Ge": 10.0, "Se": 90.0}, "method": "One cell of this glass, which learned potentials quenched from the melt and DFT then relaxed. One cell's values scatter about the glass's. The melts were cooled under a load, which was chosen to bring six trial glasses near their measured densities. So fast a quench leaves more disorder than a real glass has, and the composition may really crystallise or unmix. The cells were relaxed in r²SCAN+rVV10 at one k-point, without spin, first by VASP and then more tightly by our DFT code, which moved this cell's atoms by up to 1.36 Å. The density, the neighbours, the spectrum and HSE06's levels are our DFT code's, of the cells as it left them. The moduli, the formation energy and any dielectric constant are VASP's, of the cells as VASP had left them. A cell counts as relaxed if no force is over 0.15 eV/Å. A learned potential proposes how the ions follow a strain or a field, and directions in which it slides are pinned. That can leave one cell's modulus a fifth too high. The moduli are Voigt's averages, an upper bound. Neighbours are counted within 0.4 Å of the sum of their covalent radii but not across four-membered rings, and their means are over the atoms. The mean bond length averages each kind of bond's median. The formation energy is from the elements' crystals and molecules, whose runs had their own cutoff and k-meshes, with no correction. The electrons' responses are plain r²SCAN's. The spectrum is our DFT code's, of independent electrons on a 2×2×2 mesh, with the empty bands raised by HSE06's shift. Tauc's line is fitted where α is 100,000 to 400,000 per cm. The index is at 1550 nm, from that spectrum alone. The index leaves out the defects' absorption, below the Tauc gap or under 0.25 eV in r²SCAN. From that cut up to the foot of the range of Tauc's fit, or to 0.2 eV above the cut if that is higher, ε₂ is capped by a curve of Tauc's form, (1 − cut/E)², which is scaled to meet the spectrum there, so that ε₂ falls to zero with no step. That shape is a choice. The cut, and the share of ε₂ that the cap keeps, are the whole glass's. A nearly gapless cell's index can be a fifth from the others'. In plain r²SCAN this cell's gap is 1.42 eV at Γ, but 1.30 eV on the spectrum's mesh, so a gap at Γ overstates its band gap.", "check_against_measurements": {"summary": "Against measurements on chalcogenide films and glasses, this method's mean error, and its root-mean-square error in a change, were: density 3% low and 4% (32 cases, and 1 with no value); Young's modulus 14% low and 20% (32 cases); index 7% high and 11% (18 cases); dielectric constant κ 4% high and 24% (8 cases, and 2 with no value); Tauc gap 22% low and 29% (27 cases). Over amorphous materials of all sorts, they were 1% high and 2% for 50 bond lengths, and 1% high and 13% for 53 coordination numbers. Between like materials the Tauc gap did no better than predicting no change. There were too few cases to judge dielectric constant κ. No formation energy or thermal conductivity was compared. The check didn't have the cap on the spectrum, or our DFT code's relaxation, spectra and levels, so the errors with those are untested.", "properties": {"density": {"bar": "met", "least_change_taken_as_resolved": "10%"}, "Young's modulus": {"bar": "missed, with an error in a change of 20%, against a bar of 13% and 44% for predicting no change", "least_change_taken_as_resolved": "22%"}, "refractive index": {"bar": "missed, with an error in a change of 11%, against a bar of 3.5% and 22% for predicting no change", "least_change_taken_as_resolved": "13%"}, "mean bond length": {"bar": "missed, with an error in a change of 2.7% among films, against a bar of 2% and 22% for predicting no change", "least_change_taken_as_resolved": "4%"}, "mean coordination number": {"bar": "missed, with an error in a change of 13% (15% among films), against a bar of 10% and 69% for predicting no change", "least_change_taken_as_resolved": "17%"}}, "failed": {"Tauc gap, between like materials": "an error in a change of 29%, against a bar of 9% and 24% for predicting no change"}}, "atoms_in_the_cell": {"Ge": 10, "Se": 90}, "density_g_per_cm3": 4.115, "youngs_modulus_gpa": null, "mean_coordination": 2.2, "mean_bond_length_angstrom": 2.365, "formation_energy_ev_per_atom": 0.006, "static_dielectric_constant": 7.896, "refractive_index": 2.508, "tauc_gap_ev": 1.704, "bulk_modulus_gpa": null, "shear_modulus_gpa": null, "electronic_dielectric_constant": 6.429, "hse06_gap_between_levels_at_gamma_ev": 2.012, "failures": [], "structure_from_the_learned_potential": {"cubic_cell_side_angstrom": 14.644, "positions_angstrom": {"Ge": [[5.967, 4.58, 0.302], [3.666, 2.456, 9.562], [10.114, 8.953, 3.545], [10.712, 0.754, 11.929], [8.092, 8.089, 6.279], [6.748, 7.669, 13.586], [1.74, 11.498, 0.701], [13.119, 10.285, 2.26], [1.089, 9.969, 8.662], [0.843, 13.293, 7.349]], "Se": [[9.364, 2.086, 13.425], [12.17, 12.161, 11.713], [9.758, 5.553, 8.18], [6.628, 11.253, 9.313], [10.025, 0.914, 0.708], [9.978, 9.49, 5.887], [8.356, 0.365, 9.166], [3.293, 4.564, 2.444], [8.039, 9.493, 14.403], [13.851, 0.382, 7.361], [8.048, 8.005, 2.85], [8.24, 5.948, 12.88], [6.176, 3.624, 7.251], [3.749, 12.812, 1.019], [11.966, 12.677, 5.221], [0.807, 6.985, 12.94], [1.66, 13.239, 9.582], [4.561, 2.167, 6.345], [0.961, 1.876, 1.448], [10.187, 13.144, 12.482], [12.277, 1.414, 3.669], [4.97, 4.541, 4.255], [5.558, 9.351, 8.394], [4.658, 10.144, 13.261], [2.985, 11.335, 9.208], [10.27, 10.008, 9.365], [10.75, 10.745, 2.092], [6.501, 4.337, 12.648], [14.552, 11.112, 6.938], [8.356, 10.435, 10.651], [11.573, 11.96, 9.46], [14.49, 6.775, 7.471], [2.924, 9.498, 1.358], [13.926, 4.265, 4.546], [1.856, 2.118, 3.652], [10.843, 7.046, 14.241], [11.359, 6.749, 9.657], [7.025, 0.342, 12.556], [3.495, 4.906, 11.866], [6.702, 0.173, 1.817], [12.124, 8.861, 13.535], [14.574, 12.187, 2.193], [4.477, 0.683, 8.194], [6.012, 9.284, 6.101], [6.49, 3.002, 3.431], [8.545, 13.739, 0.788], [11.78, 3.446, 7.249], [1.476, 8.979, 11.899], [6.898, 14.134, 5.625], [13.242, 0.036, 14.189], [1.277, 2.579, 9.512], [3.785, 14.406, 13.966], [8.284, 12.2, 5.875], [0.655, 2.211, 7.277], [5.303, 6.831, 0.637], [12.935, 1.412, 12.291], [2.469, 13.647, 5.576], [5.097, 13.605, 12.168], [1.867, 7.789, 8.126], [8.036, 7.136, 8.466], [13.216, 9.093, 4.362], [3.656, 2.547, 11.971], [1.002, 14.524, 4.012], [11.831, 4.989, 13.549], [13.401, 5.764, 9.397], [11.925, 7.394, 3.393], [5.886, 13.557, 3.606], [0.12, 3.946, 0.809], [7.085, 1.669, 10.627], [10.228, 13.203, 6.686], [11.559, 13.861, 3.255], [10.314, 2.654, 3.978], [5.316, 8.401, 11.816], [1.194, 5.304, 11.384], [14.309, 9.762, 10.562], [9.819, 2.505, 6.245], [10.504, 1.209, 9.6], [1.004, 11.912, 13.123], [6.681, 11.293, 13.461], [12.355, 3.944, 0.922], [7.795, 4.085, 1.786], [4.831, 4.516, 8.992], [12.142, 5.265, 5.83], [1.024, 5.796, 4.501], [0.64, 6.779, 2.355], [8.196, 6.414, 4.602], [4.173, 3.138, 0.827], [1.396, 8.893, 3.041], [0.845, 14.208, 13.674], [13.881, 8.952, 0.412]]}}, "structure_relaxed_by_dft": {"cubic_cell_side_angstrom": 14.677, "positions_angstrom": {"Ge": [[6.508, 4.698, 14.365], [3.629, 2.752, 9.073], [10.161, 8.909, 3.524], [10.454, 0.542, 12.219], [8.151, 8.271, 6.229], [6.61, 7.944, 13.149], [1.694, 11.151, 1.182], [13.352, 9.739, 2.459], [0.93, 10.277, 8.798], [0.816, 13.508, 7.209]], "Se": [[9.151, 2.036, 13.599], [11.756, 11.942, 12.073], [9.726, 5.753, 8.393], [6.466, 11.472, 9.084], [9.673, 0.963, 0.956], [10.124, 9.53, 5.827], [8.079, 0.039, 9.577], [3.863, 4.199, 1.757], [7.811, 9.742, 14.166], [13.941, 0.624, 7.209], [7.978, 8.231, 2.86], [8.283, 6.595, 12.143], [6.429, 3.457, 6.916], [3.695, 12.467, 1.5], [12.173, 12.562, 4.945], [0.722, 6.915, 12.643], [1.654, 13.591, 9.448], [4.813, 2.097, 5.898], [1.012, 2.29, 0.861], [9.788, 13.013, 12.787], [12.356, 1.328, 3.712], [5.444, 4.326, 3.641], [5.463, 9.534, 8.162], [4.319, 10.27, 13.412], [2.858, 11.58, 9.345], [10.017, 10.067, 9.41], [11.113, 10.513, 2.039], [7.086, 4.571, 12.05], [14.433, 11.362, 7.04], [8.043, 10.595, 10.558], [11.437, 11.928, 9.758], [14.239, 7.234, 7.528], [3.115, 9.254, 1.878], [13.454, 4.497, 4.369], [2.065, 1.852, 2.891], [10.942, 7.2, 14.152], [11.312, 6.769, 9.942], [6.57, 0.418, 12.936], [3.741, 5.058, 11.522], [6.412, 14.495, 2.493], [12.642, 8.729, 13.75], [0.075, 11.594, 2.864], [4.328, 0.833, 7.868], [6.149, 9.566, 5.93], [7.248, 3.206, 2.76], [8.186, 13.814, 1.092], [11.843, 3.487, 7.504], [1.338, 9.075, 11.979], [7.371, 14.261, 6.164], [12.825, 14.413, 14.647], [1.321, 3.311, 8.629], [3.523, 14.385, 0.163], [8.933, 12.714, 6.987], [0.843, 2.248, 6.6], [5.38, 6.746, 0.104], [12.73, 0.968, 12.603], [2.305, 13.681, 5.267], [4.47, 13.867, 12.749], [1.657, 8.131, 8.074], [8.015, 7.387, 8.454], [13.313, 8.355, 4.375], [3.664, 2.714, 11.493], [0.839, 14.527, 3.668], [11.706, 5.072, 13.469], [13.386, 5.945, 9.369], [11.634, 7.048, 3.393], [6.428, 13.082, 4.331], [14.476, 4.318, 1.097], [6.541, 1.341, 10.766], [11.071, 13.641, 6.682], [11.615, 13.879, 3.054], [10.381, 2.507, 4.233], [4.936, 8.796, 11.675], [1.502, 5.575, 10.925], [14.21, 9.968, 10.714], [9.961, 2.38, 6.513], [10.137, 1.126, 9.93], [0.744, 11.698, 13.72], [6.296, 11.508, 13.498], [12.152, 3.945, 0.797], [8.352, 4.67, 1.257], [5.031, 4.616, 8.43], [11.948, 5.304, 6.014], [1.02, 5.039, 4.948], [1.876, 6.317, 3.225], [8.038, 6.577, 4.558], [5.03, 2.893, 0.201], [2.316, 8.595, 3.95], [0.428, 13.944, 14.485], [14.19, 8.297, 0.768]]}}, "structure_as_vasp_had_left_it": {"cubic_cell_side_angstrom": 14.628, "positions_angstrom": {"Ge": [[5.989, 4.615, 0.241], [3.696, 2.403, 9.547], [10.098, 8.96, 3.574], [10.697, 0.611, 11.865], [8.074, 8.184, 6.295], [6.728, 7.693, 13.468], [1.711, 11.435, 0.707], [13.141, 10.195, 2.288], [1.004, 10.022, 8.686], [0.811, 13.325, 7.367]], "Se": [[9.332, 2.037, 13.272], [12.215, 12.034, 11.738], [9.637, 5.616, 8.257], [6.591, 11.43, 9.205], [10.007, 1.002, 0.647], [10.072, 9.451, 5.935], [8.263, 0.226, 9.143], [3.387, 4.621, 2.392], [7.953, 9.559, 14.339], [13.867, 0.492, 7.191], [7.971, 8.117, 2.895], [8.262, 5.997, 12.775], [6.224, 3.47, 7.226], [3.768, 12.694, 1.024], [12.144, 12.692, 5.002], [0.687, 6.88, 12.841], [1.501, 13.296, 9.65], [4.621, 2.02, 6.304], [1.0, 1.858, 1.519], [10.27, 13.029, 12.612], [12.343, 1.457, 3.588], [4.982, 4.373, 4.293], [5.522, 9.514, 8.311], [4.555, 10.154, 13.172], [2.873, 11.415, 9.268], [10.158, 9.954, 9.432], [10.797, 10.703, 2.066], [6.55, 4.362, 12.565], [14.416, 11.166, 6.979], [8.226, 10.565, 10.623], [11.577, 11.828, 9.487], [14.311, 6.877, 7.507], [2.964, 9.468, 1.427], [13.603, 4.459, 4.473], [1.826, 2.074, 3.752], [10.889, 6.98, 14.277], [11.204, 6.628, 9.836], [7.001, 0.302, 12.53], [3.489, 4.877, 11.813], [6.663, 0.087, 1.766], [12.153, 8.81, 13.597], [14.558, 12.124, 2.208], [4.481, 0.583, 8.231], [6.081, 9.506, 6.032], [6.524, 2.964, 3.326], [8.587, 13.752, 0.789], [11.726, 3.51, 7.36], [1.419, 8.898, 11.903], [7.093, 14.187, 5.635], [13.258, 0.168, 14.137], [1.308, 2.633, 9.382], [3.805, 14.425, 14.081], [8.496, 12.289, 6.003], [0.788, 2.235, 7.113], [5.282, 6.865, 0.539], [12.911, 1.389, 12.156], [2.516, 13.538, 5.643], [4.959, 13.677, 12.162], [1.756, 7.848, 8.083], [7.944, 7.27, 8.503], [13.212, 8.976, 4.366], [3.688, 2.532, 11.974], [1.103, 14.389, 4.024], [11.869, 4.941, 13.515], [13.277, 5.751, 9.405], [11.842, 7.339, 3.4], [6.043, 13.487, 3.657], [0.067, 3.892, 0.928], [7.08, 1.624, 10.592], [10.532, 13.282, 6.584], [11.605, 13.918, 3.081], [10.363, 2.656, 4.033], [5.266, 8.446, 11.721], [1.194, 5.24, 11.26], [14.226, 9.715, 10.596], [9.865, 2.429, 6.281], [10.471, 0.975, 9.527], [0.961, 11.879, 13.104], [6.567, 11.316, 13.405], [12.246, 3.767, 0.849], [7.807, 4.226, 1.771], [4.852, 4.433, 8.907], [11.913, 5.363, 5.916], [0.936, 5.69, 4.672], [0.782, 6.764, 2.55], [8.073, 6.488, 4.619], [4.194, 3.157, 0.785], [1.686, 8.858, 3.271], [0.85, 14.193, 13.662], [13.947, 8.874, 0.455]]}}, "notes_on_the_results": {"why_null": "Values of youngs_modulus_gpa, bulk_modulus_gpa and shear_modulus_gpa that aren't known to be sound are left out."}, "run_times": ["melt and quench on a learned NEP in LAMMPS, and an anneal on PET-MAD-S 1.6, 6 runs (100 atoms): 751 to 1,161 s each on 4 vCPUs (AMD EPYC, Intel Xeon).", "r²SCAN+rVV10 relaxation in our DFT code, 6 runs (100 atoms): 108 to 441 s each on 8 vCPUs (AMD EPYC, Intel Xeon).", "r²SCAN optical spectrum and HSE06 levels in our DFT code, 6 runs (100 atoms): 125 to 160 s each on 16 vCPUs (AMD EPYC, Intel Xeon)."]}